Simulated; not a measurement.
{"formula": "Rb3Nb2Br9", "space_group": "P6_3/mmc", "property": "altermagnetism and spin splitting", "method": {"name": "r²SCAN+rVV10", "program": "dft", "known_error": "Its classing of a given order agreed with a second analysis for all 137 antiferromagnets in our tests, so it is as sure as the calculated order and structure."}, "notes": ["The remaining notes are on the crystal's structure and ground state.", "Without a U, the gap in r²SCAN+rVV10 of a compound with moments on an open d shell can be several times too narrow.", "r²SCAN+rVV10 can choose the wrong magnetic order, or give one to a crystal that really has none."], "structure": {"cell": {"a": 7.578, "c": 17.659}, "sites": [["Rb", "2b", 0, 0, 0.25], ["Rb", "4f", "1/3", "2/3", 0.0706], ["Nb", "4f", "1/3", "2/3", 0.6741], ["Br", "6h", 0.4903, 0.9806, 0.25], ["Br", "12k", 0.17, 0.34, 0.5908]], "relaxed_in": "r²SCAN+rVV10", "starting_structure": "a measured one from the Crystallography Open Database"}, "values": {"is_altermagnet": false, "largest_spin_moment_within_a_sphere_μB": 0.59, "best_other_order_less_best_altermagnet_meV_per_magnetic_atom": -169}, "ground_state": {"method": "r²SCAN+rVV10", "program": "dft", "energy_above_hull_meV_per_atom": 0, "magnetic_order": "antiferromagnetic"}, "notes_on_the_results": {"notes": ["In the calculated order, spins are parallel out to 2.68 Å, and opposed in 1/3 of the Nb–Nb pairs at 7.55 Å and in 2/3 at 7.58 Å. The real crystal's pattern can be another.", "It isn't an altermagnet, since a translation takes one spin's atoms to the other's, which makes the two spins' bands the same at every k-point. Of the orders that were searched, the best altermagnet lies 169 meV per Nb higher. That compares the best order of each sort on the structure and k-points of the search's rougher runs, and so leaves out what each gains by relaxing."]}}